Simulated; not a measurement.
{"formula": "NaTl2ScCl6", "space_group": "P2_1/c", "property": "refractive index and optical absorption", "method": {"name": "r²SCAN+rVV10 by independent particles, moved to HSE06's gap, without excitons, local fields, phonons or spin–orbit coupling", "program": "dft", "known_error": "In our tests on 54 crystals with direct gaps over 1.2 eV, it missed the refractive index measured below the gap by 3% on average, while Abbe numbers were about a quarter too high, and absorption near the edge was often only half the measured."}, "notes": ["If p, d or f levels of Tl form a band edge, spin–orbit coupling mixes them, which can brighten a weak or forbidden transition, though not one that parity forbids.", "The onsets rest on HSE06's gap, which is too narrow in such halides, and leave out excitons, which lower a real edge and so take back part of that error. In our tests on five, that gap lay from 1.5 eV under the measured edge of absorption to 0.3 above it.", "In our tests on five halides of Tl or Pb, HSE06's gap with the coupling was 0.4 to 1.0 eV narrower than the measured one.", "Coordinates of k are in the reciprocal axes of the conventional cell.", "The remaining notes are on the crystal's structure and ground state.", "The gap of a halide in r²SCAN+rVV10 is typically 25 to 35% too narrow, by our tests."], "caution": "Some of these results are doubtful; see the notes after them.", "structure": {"cell": {"a": 7.104, "b": 7.254, "c": 12.409, "beta": 124.57}, "sites": [["Na", "2a", 0, 0, 0], ["Tl", "4e", 0.2372, 0.0523, 0.7495], ["Sc", "2d", 0.5, 0, 0.5], ["Cl", "4e", 0.1831, 0.194, 0.467], ["Cl", "4e", 0.277, 0.7174, 0.4691], ["Cl", "4e", 0.3266, 0.0065, 0.2611]], "relaxed_in": "r²SCAN+rVV10", "starting_structure": "a calculated one from the Alexandria database"}, "values": {"refractive_index_at_long_wavelengths": 1.9, "electronic_permittivity": 3.6, "refractive_index_at_589_nm": 1.94, "birefringence_at_long_wavelengths": 0.007, "birefringence_at_589_nm": 0.008, "abbe_number": 28, "onset_of_direct_absorption_at_1_per_μm_eV": 4.94, "onset_above_band_gap_eV": 0.21, "onset_of_direct_absorption_at_10_per_μm_eV": 5.08, "direct_absorption_at_589_nm_per_μm": 0, "efficiency_of_an_ideal_solar_cell_0.5_μm_thick_by_direct_absorption_percent": 0.0}, "ground_state": {"method": "r²SCAN+rVV10", "program": "dft", "energy_above_hull_meV_per_atom": 0, "magnetic_order": "none"}, "notes_on_the_results": {"notes": ["Every transition is moved up by 0.93 eV, which makes the least direct gap 4.81 eV, as in HSE06. The band gap in HSE06 is 4.73 eV, and without phonons nothing is absorbed between the two.", "The transition across r²SCAN+rVV10's least direct gap, at a point near k = (0, 0.19, 0), is weak: its Kane energy 2|p|²/m is 0.03 eV, as a mean over polarisations. The first transition at that point whose mean Kane energy is 1 eV or more lies 1.03 eV higher.", "The polarisations' onsets lie close together: their spread, from where one reaches 1 per μm to where all do, is 0.04 eV.", "Up to 12 eV, the mean ε₂, smoothed by 0.1 eV, has peaks of 1.4 at 5.3 eV, 4.4 at 5.9 eV and 7.1 at 7.4 eV.", "Spin–orbit coupling, which is left out, narrows the least direct gap by 0.06 eV, and may move the onsets by as much."]}, "run_times": {"this_property": ["HSE06 single point with band energies (20 atoms, 12 k-points, bands at 9 k-points): 40 s on 16 vCPUs (Intel Xeon).", "r²SCAN+rVV10 single point with independent-particle optics (20 atoms, 36 k-points, 18-point k-mesh for the optics, 193 bands, k·p interpolation between the k-points): 39 s on 16 vCPUs (Intel Xeon).", "r²SCAN+rVV10 single point with independent-particle optics (20 atoms, 36 k-points, 1 k-point for the optics, 57 empty bands): 32 s on 16 vCPUs (Intel Xeon).", "Together these used 30 vCPU-minutes."]}}